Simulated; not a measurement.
{"formula": "Ca3Ir3Ge8", "space_group": "C2/m", "property": "plasma frequency and Fermi velocity", "method": {"name": "r²SCAN", "program": "The DFT code and BoltzTraP2 26.3.1", "known_error": "In our tests on 28 metals, its plasma frequencies missed the measured ones by 13% in the median and were mostly too high, most of all in the magnets Fe and FeSn, at 1.7 and 2.6 times the measured."}, "notes": ["BoltzTraP2 interpolated the bands from 5474 irreducible k-points. The sums over the Fermi surface are at 300 K, without spin–orbit coupling. The plasma frequency is Drude's, unscreened. All electrons are taken to have one mean free path λ, which isn't calculated. Correlations that make electrons heavier are left out."], "values": {"plasma_frequency_eV": 2.55, "rms_fermi_velocity_1e5_m_per_s": 4.02, "resistivity_times_mean_free_path_1e-16_ohm_m2": 32.4, "lowest_plasma_frequency_eV": 2.22, "highest_plasma_frequency_eV": 2.89, "resistivity_times_mean_free_path_along_best_axis_1e-16_ohm_m2": 25.8, "resistivity_times_mean_free_path_along_worst_axis_1e-16_ohm_m2": 42.1}, "structure": {"cell": {"a": 15.557, "b": 4.506, "c": 8.786, "beta": 123.47}, "sites": [["Ca", "2a", 0, 0, 0], ["Ca", "4i", 0.2875, 0, 0.292], ["Ir", "2c", 0, 0, 0.5], ["Ir", "4i", 0.3511, 0, 0.0039], ["Ge", "4i", 0.1394, 0, 0.4298], ["Ge", "4i", 0.1576, 0, 0.8749], ["Ge", "4i", 0.3459, 0, 0.7209], ["Ge", "4i", 0.4957, 0, 0.3259]], "relaxed_in": "r²SCAN", "starting_structure": "a calculated one from the Alexandria database"}, "ground_state": {"method": "r²SCAN", "program": "dft", "energy_above_hull_meV_per_atom": 115, "magnetic_order": "none"}, "notes_on_the_results": {"notes": ["The plasma frequency is 2.89 eV along b, 2.50 at 9° from the normal to the ab plane and 2.22 at 9° from a, with a root mean square of 2.55. On their own k-mesh, these sums have 0.28 states per eV and atom at the Fermi level.", "The resistivity times λ is 25.8 × 10⁻¹⁶ Ω m² along b, 33.4 at 14° from the normal to the ab plane and 42.1 at 14° from a, with a harmonic mean of 32.4."]}, "run_times": {"this_property": ["r²SCAN single point with band energies, 13 runs (14 atoms, 189 k-points): from 10 s (bands at 85 k-points) to 1.8 min (bands at 1,369 k-points) on 16 vCPUs, summing to 11 min.", "BoltzTraP2, band interpolation and Boltzmann transport, 4 runs (14 atoms, 6 bands): from 2 s (85 irreducible k-points) to 12 s (1,690 irreducible k-points) on 4 vCPUs (Intel Xeon), summing to 20 s.", "BoltzTraP2, band interpolation and Boltzmann transport (14 atoms, 6 bands, 5,474 irreducible k-points): 68 s on 32 vCPUs (Intel Xeon).", "Together these used 3.5 vCPU-hours."]}}